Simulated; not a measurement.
{"what": "The passage of one Mn atom through monolayer 1H-WSe₂ with no defect, at 4% biaxial tension.", "series": ["Metals through monolayer 1H-WSe₂ with no defect, at 4% biaxial tension (the metal changes)", "Mn through monolayer 1H-WSe₂ with no defect, under biaxial tension (the strain changes)"], "method": "Plane-wave PAW DFT in our DFT code, with a smooth cutoff about 480 eV, Gaussian smearing of 0.01 eV, a dipole correction and a search for lower electronic states at each minimum and top. Structures, and every value that names no other method, are from r²SCAN+rVV10 on Γ alone, at its own lattice constant. The values of HSE06+rVV10, rev-vdW-DF2, RPBE are single points at those structures, and not their own minima or saddles. HSE06's rVV10 has our DFT code's own fitted damping. RPBE has no dispersion. Each value under energies includes the change that r²SCAN+rVV10 gave on a Γ-centred 3×3 k-mesh. The periodic cell is neutral, with one guest, and the sheet free-standing, with no substrate, metal film or field. Energies are static, with no zero-point or thermal terms, and with collinear spin and no spin–orbit coupling.", "search": "The learned potential PET-MAD-S 1.6 proposed the structures: it dropped the atom on up to ten spots of each face (or of one, where they're alike) and put it at 16 random places in the sheet, all within 2.6 Å of the cell's middle, and relaxed 14 ways through, of which 2 had their minima relaxed in DFT. The minima and tops given here were then relaxed in r²SCAN+rVV10, with every atom free and the cell fixed, the tops by a climbing elastic band. The atom was also dropped on any of the usual sites that those lacked, and straight over the potential's best landing, in r²SCAN+rVV10 itself. The path is the lowest over all those hops, which may be joined through copies by symmetry. Hops that looked far lower than the highest weren't climbed. No path was tried on which the atom stays behind in place of one of the sheet's, so a lower route may exist.", "lab_check": "The barriers are unchecked, as we found no measured one for a metal's passage through a known opening. Against related measurements, mostly on supported sheets or bulk crystals, r²SCAN+rVV10 missed two of our marks. Taking a top under the free atom's energy plus 0.3 eV as passable, it gave 4 of 5 reported outcomes (3 of them inferred with DFT's help), but not the only one that was blocked, Au at bilayer silica. For K on graphene it gave a binding 46% (0.46 eV) stronger, and a height just over 7% lower, than those on graphite, against marks of 25% and 7%. It met our marks on 6 bond lengths in graphene's holes (1.2% off on average; 4 are EXAFS fits of N-doped carbon powders) and on adatoms' sites and magnetism (5 of 6 right, but not Co's site).", "known_errors": "The search can miss a lower path or minimum. A second one, with other random starts and twice the effort, moved 5 of 58 random cases' barriers by over 0.1 eV: one down by 0.4 eV (53%), and four up by 8 to 14%. Another learned potential led DFT to a barrier over 0.1 eV lower in 2 of 27 (by 4 to 5%), and to such a deeper minimum in 1 of 28 (by 7% of its binding). Cells about twice as large moved 10 barriers by 0.05 eV on average (1.5% of their mean, but 45% of the smallest), and their binding energies by up to 7%, though the cases that depend most on the k-mesh weren't among them. In 4 cases VASP, on the same structures, differed by up to 0.02 eV in the barrier (at most 8%) and up to 0.13 eV in the binding energy (29% of that one).", "definitions": "A minimum counts if the guest has pulled none of the sheet's atoms from its place, or else only where no other was found. A landing is the lowest such one that an atom dropped from that side relaxed into, which can lie within the sheet, or at which the proposed paths stopped at over 2.2 Å from the middle on that side, if the way from there has the same top. A barrier is the path's top over that landing, so it leaves out the energy to get away again afterwards. The binding energy is the free atom's and the empty sheet's, less that of the deepest minimum that counts, which needn't lie on the path. A height is over the sheet's middle plane, as that lies about the atom. The solid metal is Mn started in its antiferromagnetic γ form, which in r²SCAN+rVV10 slides to bcc.", "empty_sheet": {"cell": "W27Se54", "unstrained_lattice_constant_A": 3.299, "faces_are_alike": true, "widest_straight_channel_radius_to_the_nuclei_A": 1.98, "cell_moment_muB": {"r²SCAN+rVV10": 0.0, "HSE06+rVV10": 0.0, "rev-vdW-DF2": 0.0, "RPBE": 0.0}, "highest_filled_and_lowest_empty_level_from_the_upper_vacuum_eV": {"r²SCAN+rVV10": [-5.41, -4.29], "HSE06+rVV10": [-5.66, -4.18]}}, "free_atom_moment_muB": {"r²SCAN+rVV10": 5.0, "HSE06+rVV10": 5.0, "rev-vdW-DF2": 5.0, "RPBE": 5.0}, "outcome": "A trap lies on the path, out of which the atom has to climb about 1.2 eV in r²SCAN+rVV10, more than the barrier from above. In r²SCAN+rVV10 the cell's moment is 5 μB at the upper landing and 3 at the top, so the barrier assumes that the spin changes freely on the way.", "energies": {"barrier_from_above_eV": {"r²SCAN+rVV10": 0.79, "HSE06+rVV10": 0.95, "rev-vdW-DF2": 0.38, "RPBE": 0.54}, "binding_energy_eV": {"r²SCAN+rVV10": 1.42, "HSE06+rVV10": 0.72, "rev-vdW-DF2": 1.81, "RPBE": 0.93}, "top_over_the_free_atom_eV": {"r²SCAN+rVV10": -0.18, "HSE06+rVV10": 0.2, "rev-vdW-DF2": -0.19, "RPBE": 0.43}, "top_over_the_deepest_minimum_eV": {"r²SCAN+rVV10": 1.23, "HSE06+rVV10": 0.92, "rev-vdW-DF2": 1.63, "RPBE": 1.36}, "deepest_minimum_over_the_solid_metal_eV": {"r²SCAN+rVV10": 2.04}, "top_over_the_solid_metal_eV": {"r²SCAN+rVV10": 3.27}}, "agreement": {"barrier_from_above": "The 4 functionals span 0.57 eV (72% of r²SCAN+rVV10's value), and agree on the sign.", "binding_energy": "The 4 functionals span 1.09 eV (77% of r²SCAN+rVV10's value), and agree on the sign.", "top_over_the_free_atom": "The 4 functionals span 0.62 eV (344% of r²SCAN+rVV10's value), and differ in sign."}, "landing_from_above": {"height_A": 3.27, "nearest_neighbours_A": {"Se": [2.65, 2.65, 2.65], "W": [3.25]}, "guest_hirshfeld_moment_muB": 5.4, "guest_bader_charge_e": 0.71, "largest_move_of_a_sheet_atom_A": 0.07, "cell_moment_muB": {"r²SCAN+rVV10": 5.0, "HSE06+rVV10": 7.0, "rev-vdW-DF2": 5.0, "RPBE": 5.0}, "about_the_moments": "On the finer k-mesh r²SCAN+rVV10 gives the cell 5.44 μB, so these moments, and the splitting of any levels, come partly from the coarser one.", "highest_filled_and_lowest_empty_level_from_the_upper_vacuum_eV": {"r²SCAN+rVV10": [-4.26, -4.16], "HSE06+rVV10": [-4.32, -4.04]}}, "deepest_minimum": {"height_A": -0.01, "nearest_neighbours_A": {"W": [2.36, 2.36, 2.36], "Se": [2.55, 2.55, 2.55, 2.56, 2.56, 2.56]}, "guest_hirshfeld_moment_muB": 2.57, "guest_bader_charge_e": 0.6, "largest_move_of_a_sheet_atom_A": 0.38, "cell_moment_muB": {"r²SCAN+rVV10": 3.0, "HSE06+rVV10": 3.0, "rev-vdW-DF2": 3.0, "RPBE": 3.0}, "highest_filled_and_lowest_empty_level_from_the_upper_vacuum_eV": {"r²SCAN+rVV10": [-4.82, -4.31], "HSE06+rVV10": [-5.06, -4.23]}}, "top_of_the_path": {"height_A": 2.04, "nearest_neighbours_A": {"Se": [2.25, 2.37], "W": [2.5]}, "guest_hirshfeld_moment_muB": 3.89, "guest_bader_charge_e": 0.81, "sheet_bonds_opened": ["Se–W from 2.56 to 3.76 Å"], "largest_move_of_a_sheet_atom_A": 0.9, "cell_moment_muB": {"r²SCAN+rVV10": 3.0, "HSE06+rVV10": 3.0, "rev-vdW-DF2": 3.0, "RPBE": 3.0}, "highest_filled_and_lowest_empty_level_from_the_upper_vacuum_eV": {"r²SCAN+rVV10": [-4.52, -4.17], "HSE06+rVV10": [-4.76, -4.06]}, "energy_of_bending_the_sheet_alone_eV": 2.79}, "path": {"about": "From above to below, in r²SCAN+rVV10, without the finer mesh. Energies count from the landing from above, and the images' include the smearing's entropy.", "steps": [{"minimum_eV": 0.0, "height_A": 3.27, "nearest_neighbours_A": {"Se": [2.65, 2.65, 2.65], "W": [3.25]}}, {"hop": "climbed", "top_eV": 0.85, "images_height_A": [3.27, 2.62, 2.27, 2.04, 1.65, 1.15], "images_eV": [0.0, 0.55, 0.55, 0.85, 0.45, 0.13], "images_cell_moment_muB": [5.0, 3.0, 3.0, 3.0, 3.0, 3.0]}, {"minimum_eV": 0.13, "height_A": 1.15, "nearest_neighbours_A": {"Se": [2.29, 2.4, 2.41], "W": [2.41, 2.51, 2.7]}}, {"hop": "climbed", "top_eV": 0.13, "images_height_A": [1.15, 1.09, 0.92, 0.59, 0.26, -0.01], "images_eV": [0.13, 0.13, -0.03, -0.2, -0.31, -0.32], "images_cell_moment_muB": [3.0, 3.0, 3.0, 3.0, 3.0, 3.0]}, {"minimum_eV": -0.32, "height_A": -0.01, "nearest_neighbours_A": {"W": [2.36, 2.36, 2.36], "Se": [2.55, 2.55, 2.55, 2.56, 2.56, 2.56]}}, {"hop": "a copy of another by symmetry", "top_eV": 0.13, "images_height_A": [0.01, -0.26, -0.59, -0.92, -1.09, -1.15], "images_eV": [-0.32, -0.31, -0.2, -0.03, 0.13, 0.13], "images_cell_moment_muB": [3.0, 3.0, 3.0, 3.0, 3.0, 3.0]}, {"minimum_eV": 0.13, "height_A": -1.15, "nearest_neighbours_A": {"Se": [2.29, 2.4, 2.41], "W": [2.41, 2.51, 2.7]}}, {"hop": "a copy of another by symmetry", "top_eV": 0.85, "images_height_A": [-1.15, -1.65, -2.04, -2.27, -2.62, -3.27], "images_eV": [0.13, 0.45, 0.85, 0.55, 0.55, 0.0], "images_cell_moment_muB": [3.0, 3.0, 3.0, 3.0, 3.0, 5.0]}, {"minimum_eV": 0.0, "height_A": -3.27, "nearest_neighbours_A": {"Se": [2.65, 2.65, 2.65], "W": [3.25]}}]}, "structures": {"about": "Cartesian positions in Å, from r²SCAN+rVV10, of the guest and of 24 of the sheet's atoms about its way.", "cell": [[15.44, 8.914, 0.0], [-15.44, 8.914, 0.0], [0.0, 0.0, 17.0]], "empty": ["W 3.43 1.98 0.00", "Se -3.43 3.96 1.62", "Se -3.43 3.96 -1.62", "W 0.00 1.98 0.00", "Se 1.72 0.99 1.62", "Se 1.72 0.99 -1.62", "W -1.72 4.95 0.00", "Se 0.00 3.96 1.62", "Se 0.00 3.96 -1.62", "W 1.72 4.95 0.00", "Se 3.43 3.96 1.62", "Se 3.43 3.96 -1.62", "W 0.00 -3.96 0.00", "W -1.72 -0.99 0.00", "Se 0.00 -1.98 1.62", "Se 0.00 -1.98 -1.62", "W 1.72 -0.99 0.00", "Se 3.43 -1.98 1.62", "Se 3.43 -1.98 -1.62", "Se -3.43 -1.98 1.62", "Se -3.43 -1.98 -1.62", "W -3.43 1.98 0.00", "Se -1.72 0.99 1.62", "Se -1.72 0.99 -1.62"], "landing_from_above": ["Mn 0.00 1.98 3.31", "W 3.46 2.01 0.01", "Se -3.46 3.98 1.64", "Se -3.44 3.97 -1.62", "W 0.00 1.98 0.06", "Se 1.77 0.96 1.63", "Se 1.71 0.99 -1.57", "W -1.75 4.96 0.01", "Se 0.00 4.03 1.63", "Se 0.00 3.96 -1.57", "W 1.75 4.96 0.01", "Se 3.46 3.98 1.64", "Se 3.44 3.97 -1.62", "W 0.00 -3.97 0.00", "W -1.71 -1.03 0.01", "Se 0.00 -2.02 1.64", "Se 0.00 -1.99 -1.62", "W 1.71 -1.03 0.01", "Se 3.44 -2.00 1.62", "Se 3.42 -1.99 -1.62", "Se -3.44 -2.00 1.62", "Se -3.42 -1.99 -1.62", "W -3.46 2.01 0.01", "Se -1.77 0.96 1.63", "Se -1.71 0.99 -1.57"], "deepest_minimum": ["Mn 0.00 0.00 -0.01", "W 3.47 2.00 0.00", "Se -3.42 3.98 1.62", "Se -3.42 3.98 -1.62", "W 0.00 2.36 0.00", "Se 1.74 1.00 1.58", "Se 1.74 1.00 -1.58", "W -1.70 5.02 0.00", "Se 0.00 4.16 1.71", "Se 0.00 4.16 -1.71", "W 1.70 5.02 0.00", "Se 3.42 3.98 1.62", "Se 3.42 3.98 -1.62", "W 0.00 -4.01 0.00", "W -2.05 -1.18 0.00", "Se 0.00 -2.01 1.58", "Se 0.00 -2.01 -1.58", "W 2.05 -1.18 0.00", "Se 3.60 -2.08 1.71", "Se 3.60 -2.08 -1.71", "Se -3.60 -2.08 1.71", "Se -3.60 -2.08 -1.71", "W -3.47 2.00 0.00", "Se -1.74 1.00 1.58", "Se -1.74 1.00 -1.58"], "top_of_the_path": ["Mn -0.21 1.05 2.18", "W 3.56 2.01 -0.07", "Se -3.46 3.99 1.68", "Se -3.41 3.90 -1.55", "W 0.35 2.14 0.00", "Se 2.10 0.96 1.68", "Se 1.85 0.96 -1.65", "W -1.69 4.93 0.05", "Se 0.07 4.04 1.68", "Se 0.01 4.03 -1.65", "W 1.72 5.01 -0.03", "Se 3.48 4.01 1.55", "Se 3.44 4.00 -1.67", "W -0.01 -3.93 0.06", "W -1.89 -1.08 0.20", "Se 0.02 -1.93 1.72", "Se -0.06 -1.89 -1.47", "W 1.82 -0.98 0.05", "Se 3.53 -2.01 1.62", "Se 3.44 -1.99 -1.63", "Se -3.62 -2.13 1.71", "Se -3.46 -1.99 -1.57", "W -3.57 1.98 0.14", "Se -2.43 0.71 2.08", "Se -1.64 1.01 -1.25"]}, "run_times": ["relaxation with r²SCAN+rVV10 in our DFT code (3 atoms): 8 s on 8 vCPUs (AMD EPYC).", "starting structures, relaxed by the learned potential PET-MAD-S 1.6 (81 atoms): 47 s on 4 vCPUs (AMD EPYC).", "r²SCAN+rVV10 relaxations in our DFT code, with searches for lower electronic states, 10 runs (81 to 82 atoms): 143 to 1,664 s each on 16 vCPUs (AMD EPYC, AMD EPYC 9755, Intel Xeon).", "a search for resting places and paths, by the learned potential PET-MAD-S 1.6 (82 atoms): 1,205 s on 8 vCPUs (AMD EPYC).", "r²SCAN+rVV10 climbing elastic band in our DFT code, with a search for lower electronic states at its top, 3 runs (82 atoms): 900 to 1,776 s each on 16 vCPUs (AMD EPYC, Intel Xeon).", "single points in our DFT code, with searches for lower electronic states, by r²SCAN+rVV10, rev-vdW-DF2, RPBE, 5 runs (1 to 82 atoms): 38 to 3,050 s each on 16 vCPUs (AMD EPYC, Intel Xeon).", "HSE06+rVV10 single point in our DFT code, started from r²SCAN+rVV10's, with searches for lower electronic states, 4 runs (81 to 82 atoms): 47 to 110 s each on one H100.", "single points in our DFT code, with searches for lower electronic states, by r²SCAN+rVV10 (81 atoms): 539 s on 16 vCPUs (AMD EPYC).", "HSE06+rVV10 single point in our DFT code, started from r²SCAN+rVV10's, with searches for lower electronic states (1 atoms): 14 s on one H200.", "r²SCAN+rVV10 relaxation of the solid metal in our DFT code (2 atoms): 13 s on 8 vCPUs (AMD EPYC)."]}